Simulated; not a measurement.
{"formula": "PrTeCl", "space_group": "P4/nmm", "property": "quasiparticle band gap", "method": {"name": "G₀W₀ from r²SCAN, without phonons or spin–orbit coupling, but for the values that name the coupling", "program": "our DFT code", "known_error": "In our tests on six semiconductors with 4f electrons in the core, G₀W₀ from r²SCAN missed the measured optical gap by up to 0.5 eV, either way."}, "notes": ["The 4f electrons of Pr are held in the core, so this is the gap between the other bands, and any 4f level inside it is missed. There is no harder PAW file with that core, so every run has the usual one for Pr.", "Spin–orbit coupling on Te can narrow the gap by tenths of an eV or more where its p or d states form a band edge, above all a degenerate one.", "Our DFT code gives the quasiparticle levels, and our own scripts extrapolate them in plane waves and k-points and interpolate them onto a denser mesh of k-points.", "The remaining notes are on the crystal's structure and ground state.", "Pr is calculated as trivalent, with its 4f electrons held in the core, so their moment and levels are left out. Its PAW file is pslibrary's, regenerated with an added f projector that was set by agreement with VASP.", "The ground state's values with spin–orbit coupling are our DFT code's without it, plus the changes that VASP finds in r²SCAN, since our DFT code can't add it with our PAW files that hold 4f electrons in the core."], "caution": "Some of these results are doubtful; see the notes after them.", "values": {"band_gap_eV": 1.57, "gap_type": "direct", "valence_top_at": "Γ", "conduction_bottom_at": "Γ", "least_direct_gap_eV": 1.57, "numerical_error_eV": 0.06, "quasiparticle_weight_at_valence_top": 0.78, "quasiparticle_weight_at_conduction_bottom": 0.8, "gap_between_the_same_states_in_r²SCAN_eV": 0.76, "gap_between_the_same_states_with_bare_exchange_eV": 6.1, "band_gap_with_spin_orbit_eV": 1.27, "least_direct_gap_with_spin_orbit_eV": 1.27}, "structure": {"origin_choice": 2, "cell": {"a": 4.484, "c": 8.239}, "sites": [["Pr", "2c", 0.25, 0.25, 0.2397], ["Te", "2c", 0.25, 0.25, 0.6363], ["Cl", "2a", 0.75, 0.25, 0]], "relaxed_in": "r²SCAN+rVV10", "starting_structure": "a calculated one from the Materials Project"}, "ground_state": {"method": "r²SCAN+rVV10", "program": "our DFT code", "energy_above_hull_meV_per_atom": 0, "band_gap_eV": 0.73, "band_gap_with_spin_orbit_eV": 0.43, "magnetic_order_without_4f_moments": "none"}, "notes_on_the_results": {"notes": ["G₀W₀ starts from r²SCAN without rVV10, whose gap on this structure is 0.76 eV.", "On 108 k-points, with the screening and the empty bands cut off at 100 eV, G₀W₀'s gap is an unconverged 1.40 eV. Extrapolating the mesh, from 72 and 108 points, changes that by 0.00 eV. Extrapolating the basis, by runs with harder PAW files and cutoffs of up to 260 eV on a coarser mesh, and by a remainder that is fitted to higher cutoffs in small cells, changes it by +0.17 eV. The numerical error is about ±0.06 eV, mostly from the basis.", "The gap with spin–orbit coupling is G₀W₀'s, less the 0.30 eV that the coupling takes from the gap in VASP's r²SCAN on this structure. That is only an estimate, and may be too wide, since VASP's band edges weren't searched for. The least direct gap with it is estimated in the same way. The coupling can't be added in our DFT code, since our PAW files with 4f electrons in the core are only scalar-relativistic.", "The remaining notes are on the crystal's structure and ground state.", "The ground state's band edges weren't searched for again with spin–orbit coupling, so its gap with that may be too wide."]}, "run_times": {"this_property": ["Our DFT code, G₀W₀@r²SCAN quasiparticle energies with their ground state, 5 runs (6 atoms): from 7 s (4 k-points, 410 bands, 100 eV screening cutoff) to 44 s (4 k-points, 1,611 bands, 260 eV screening cutoff) on 4 vCPUs (Intel Xeon), summing to 2.0 min.", "Our DFT code, G₀W₀@r²SCAN quasiparticle energies with their ground state (6 atoms, 108 k-points, 410 bands, 100 eV screening cutoff): 10 s on 16 vCPUs (AMD EPYC).", "Our DFT code, r²SCAN+rVV10 single point with band energies (6 atoms, 128 k-points, bands at 24 k-points): 13 s on 4 vCPUs (Intel Xeon).", "Together these used 12 vCPU-minutes."]}}